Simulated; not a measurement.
{"formula": "K8I4BrCl3", "space_group": "R-3m", "property": "relaxed structure and formation energy", "method": {"name": "r²SCAN+rVV10", "program": "dft"}, "notes": ["A learned potential took the relaxation's first steps, and DFT finished it. No distortion of lower symmetry was looked for, except any that an order of spins or orbitals brings, so the crystal may be unstable against one.", "The values with spin–orbit coupling rest on a further run, with no atom moved. All the others leave it out.", "The hull is built from a list of measured and predicted phases of these elements, in the same method. Most of those were relaxed by a learned potential and then loosely by DFT, which in a few left the potential's cell as it was.", "A label such as K1 counts that element's sites, in the structure's order.", "The formation energy is relative to bcc K, solid I₂, solid Br₂ and Cl₂ molecules.", "Our list of phases has no other structure of this formula, so none was compared.", "The gap of a halide in r²SCAN+rVV10 is typically 25 to 35% too narrow, by our tests.", "With spin–orbit coupling a gap in r²SCAN+rVV10 is usually too narrow, so it needn't be nearer the real one than the gap without."], "caution": "Some of these results are doubtful; see the notes after them.", "values": {"formation_energy_eV_per_atom": -1.936, "energy_above_hull_meV_per_atom": 16, "cohesive_energy_eV_per_atom": 3.1, "band_gap_eV": 4.36, "density_g_per_cm3": 2.83, "volume_Å3_per_atom": 36.89, "magnetic_order": "none", "formation_energy_with_spin_orbit_eV_per_atom": -1.928, "band_gap_with_spin_orbit_eV": 4.05, "dimensions_of_bonding": 3, "is_polar": false, "nearest_neighbours_Å": {"K–Cl": 3.2, "K–Br": 3.25, "K–I": 3.42}, "neighbours": {"K1": "3 Cl at 3.20 Å and 3 I at 3.47 Å [KCl₃I₃ octahedron, angles 85 to 94°]", "K2": "2 Cl at 3.20 Å, 1 Br at 3.25 Å and 3 I (1 at 3.42 and 2 at 3.47 Å) [KCl₂BrI₃ octahedron, angles 85 to 95°]", "I1": "6 K at 3.42 Å", "I2": "6 K at 3.47 Å", "Br": "6 K at 3.25 Å", "Cl": "6 K at 3.20 Å"}, "lowest_mixture_of_other_formulas": [{"formula": "KI", "space_group": "Fm-3m", "share_of_atoms": 0.5, "formation_energy_eV_per_atom": -1.693, "structure_is_from": "the Materials Project"}, {"formula": "KCl", "space_group": "Fm-3m", "share_of_atoms": 0.375, "formation_energy_eV_per_atom": -2.288, "structure_is_from": "the Materials Project"}, {"formula": "KBr", "space_group": "Fm-3m", "share_of_atoms": 0.125, "formation_energy_eV_per_atom": -1.979, "structure_is_from": "the Materials Project"}], "energy_above_that_mixture_meV_per_atom": 16}, "structure": {"cell": {"a": 9.4, "c": 23.138}, "sites": [["K", "6c", 0, 0, 0.2401], ["K", "18h", 0.1638, 0.8362, 0.0922], ["I", "3a", 0, 0, 0], ["I", "9e", 0.5, 0, 0], ["Br", "3b", 0, 0, 0.5], ["Cl", "9d", 0.5, 0, 0.5]], "relaxed_in": "r²SCAN+rVV10", "before_relaxation": {"source": "a calculated one from the Alexandria database", "space_group": "R-3m", "cell": {"a": 9.601, "c": 23.819}, "sites": [["K", "6c", 0, 0, 0.2409], ["K", "18h", 0.164, 0.836, 0.0915], ["I", "3a", 0, 0, 0], ["I", "9e", 0.5, 0, 0], ["Br", "3b", 0, 0, 0.5], ["Cl", "9d", 0.5, 0, 0.5]]}}, "notes_on_the_results": {"notes": ["No moments survive from a start with parallel spins.", "Whether the band gap is direct is left open, since the calculated cell is nearly 4 copies of a smaller one, whose bands it folds together."], "on_the_method": {"known_error": "On compounds with a large volume per atom in our tests, it missed measured formation enthalpies by 0.06 eV per atom and volumes by 1.7% on average. Its competing phases and elements may have used any of our builds. Put on one zero, their energies agreed within 0.13 meV per atom in nine of ten, but about one magnetic run in fifty ended in another state."}}, "run_times": {"relaxation_and_ground_state": ["The learned potential PET-MAD, first guess at the structure, which DFT may not use (16 atoms): 10 s on 4 vCPUs (Intel Xeon).", "r²SCAN+rVV10 single point, 2 runs (16 atoms, 16 k-points): 11 s and 28 s (spin-polarised) on 4 vCPUs (Intel Xeon).", "r²SCAN+rVV10 relaxation, 2 runs (16 atoms): 9 s (16 k-points, 5 steps) and 10 s (4×4×4 k-mesh, 2 steps) on 16 vCPUs (Intel Xeon).", "r²SCAN+rVV10 single point with band energies (16 atoms, 16 k-points, bands at 30 k-points): 9 s on 16 vCPUs (Intel Xeon).", "r²SCAN+rVV10 single point with band energies (16 atoms, 16 k-points, bands at 7 k-points): 16 s on 4 vCPUs (Intel Xeon).", "r²SCAN+rVV10+SOC single point with band energies, 2 runs (16 atoms, 16 k-points): 14 s (bands at 7 k-points) and 16 s (with a search for the band edges over many further k-points) on 16 vCPUs (Intel Xeon).", "Together these used 20 vCPU-minutes."]}}